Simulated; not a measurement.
{"material": "amorphous HfSiO₄", "defect": "Cl in place of O", "method": "These results are calculated by density functional theory, in the hybrid HSE06 unless a key names another functional. The film is modelled by 6 periodic cells, with no surface, which were chosen from 8 for a low energy, a wide gap and few dangling bonds. First the learned potential PET-MAD-S 1.6 quenched them from the melt at about 70 K/ps, with springs to keep hot anions from pairing. r²SCAN then aged each by keeping whichever of over 100 local disturbances lowered it, and r²SCAN+rVV10 relaxed it to zero stress. Plain r²SCAN then relaxed its atoms once more. Each site is a random O atom of a cell. The film only relaxes about the defect, and isn't melted or annealed with it, so an impurity that was there during growth may be bonded otherwise. Our plane-wave PAW DFT code relaxed each charge at fixed volume and spin, first in r²SCAN (500 eV) from distorted starts and from the neighbouring charges' structures, and then in HSE06 (450 eV) from the best of those, at Γ. Spin–orbit coupling and zero-point motion are left out. Charged cells have Kumagai and Oba's correction, and vertical levels that of Gake et al., both in our own code, with the film's dielectric constants from perturbation theory in r²SCAN, at Γ in one to three of its cells.", "known_error": "In our tests, mostly on vacancies, H and main-group guests in oxides and nitrides, a site's thermodynamic level in HSE06 moved by 0.05 eV in VASP at the same structures (root mean square), by 0.2 in a cell four times as large, and by 0.2 with 60% more starts, which moved a mean of six sites by 0.1. Most hardly moved, and a few by 1 eV or more. Those starts moved HSE06's vertical levels by 0.4 eV, and formation energies in both HSE06 and r²SCAN by 0.2, apart from two sites in Si₃N₄. Where we compared them, HSE06's gaps of such cells lay from about 1.5 eV under measured ones (SiO₂ and AlN) to about 1 over (Nb₂O₅), so whether a level near an edge is in a real film's gap isn't settled.", "check_against_measurements": "In HSE06, eleven vertical levels in amorphous oxides were 0.9 eV from measured absorption, photoemission and detrapping energies (root mean square), which misses our bar of 0.6, though an absorption also has the attraction that these leave out. The error in a change was 1.2 eV, against 2.1 for predicting none. HSE06's thermodynamic levels in two silicate glasses failed against redox potentials in melts: under 80% of pairs were in order, and changes were worse than predicting none. A melt compensates each charge and these cells don't, and the errors follow the defect's charge, by about 1 eV for each unit.", "definitions": "A level is the Fermi level at which two relaxed charges are equal in energy, whatever barrier lies between them. A vertical level keeps the atoms of its first charge, and has no attraction between electron and hole. Each method's edges are its own highest filled and lowest empty levels of the same cell with nothing added. They can be tail states, and they and the film's own traps can lie on the miscoordinated atoms that a fast quench leaves. U is the level at which a charge gains an electron less that at which it loses one. It is given only at sites where every carrier is on or beside the defect, so its mean needn't be the difference of the mean levels. A carrier counts as spread if under about half of it lies in a sphere of 15 atoms' volume. So small a cell can't hold a shallow, hydrogen-like state. A state with no unpaired electron is spin-restricted. Each method has its own state of each charge, which is the lowest that it found, except that one with a spread carrier has to be 0.7 eV lower to count, and one with a carrier trapped elsewhere 0.5 eV. Charges that weren't tried can be lower, as the film itself can trap further carriers. A bond is any contact within 0.45 Å of the covalent radii's sum that no third atom bridges at over 80°. Formation energies have the Fermi level at the method's own valence edge, and exchange atoms with Cl₂ molecules and O₂ molecules. They leave out what the glass itself gained, where undoing the defect shows a gain. An atom's spin or share is that in its Voronoi cell.", "charges_tried": ["+1", "0", "−1"], "site": "2 of 6", "place_angstrom": [0.48, 1.97, 9.48], "bonds_of_the_O_that_was_there_in_r2scan": "Si at 1.61, Hf at 1.95 Å", "the_host_cells_atoms_by_number_of_bonds_in_r2scan": {"Hf": {"5": 3, "6": 8, "7": 5, "8": 2}, "O": {"2": 35, "3": 32, "4": 5}, "Si": {"4": 18}}, "structure_before_relaxing_made_from_the_r2scan_host": {"lattice_angstrom": [[11.216, -0.168, -0.146], [-0.168, 11.274, -0.493], [-0.139, -0.49, 11.715]], "positions_angstrom": {"Hf1": [1.93, 1.25, 8.39], "Hf2": [2.91, 9.06, 1.54], "Hf3": [10.09, 8.39, 4.92], "Hf4": [0.16, 4.84, 1.02], "Hf5": [9.53, 5.81, 10.0], "Hf6": [2.87, 10.13, 9.76], "Hf7": [6.29, 4.38, 2.33], "Hf8": [3.73, 6.86, 9.02], "Hf9": [10.75, 9.46, 1.72], "Hf10": [5.75, 0.67, 1.84], "Hf11": [1.45, 8.65, 7.02], "Hf12": [9.83, 2.53, 3.53], "Hf13": [9.43, 9.12, 8.58], "Hf14": [6.83, 5.53, 8.17], "Hf15": [1.08, 7.36, 10.75], "Hf16": [6.08, 7.21, 0.32], "Hf17": [0.97, 0.13, 5.03], "Hf18": [6.47, 8.53, 9.3], "O19": [9.74, 5.62, 2.14], "O20": [7.27, 0.01, 6.18], "O21": [1.06, 9.47, 5.3], "O22": [1.35, 10.7, 2.19], "O23": [5.61, 6.73, 10.04], "O24": [9.31, 8.12, 2.23], "O25": [11.22, 6.27, -0.28], "O26": [7.49, 9.39, 7.6], "O27": [4.58, 8.04, 1.12], "O28": [2.6, 1.83, 1.89], "O29": [9.45, 2.21, 8.17], "O30": [4.78, 4.81, 3.42], "O31": [7.71, 4.03, 3.76], "O32": [6.89, 4.81, 6.34], "O33": [3.09, 2.79, 7.92], "O34": [0.94, 1.02, 6.74], "O35": [7.64, 3.45, 0.33], "O36": [2.51, 5.75, 4.5], "O37": [10.19, -0.3, 8.95], "O38": [7.93, 9.89, 9.94], "O39": [8.47, 1.25, 4.09], "O40": [7.17, 4.47, 9.86], "O41": [9.7, 3.88, 11.03], "O42": [3.83, 0.64, 9.33], "O43": [7.16, 6.43, 2.04], "O44": [5.62, 9.14, 5.75], "O45": [6.55, 2.37, 5.43], "O46": [9.89, 2.95, 1.48], "O47": [4.76, 4.96, 8.35], "O48": [11.25, 4.01, 7.08], "O49": [0.69, 6.78, 6.68], "O50": [2.0, 0.77, -0.49], "O51": [8.05, 7.11, 8.97], "O52": [5.71, 2.35, 10.27], "O53": [11.26, 1.35, 3.76], "O54": [1.95, -0.84, 8.53], "O55": [7.51, 0.28, 1.08], "O56": [3.42, 7.96, 6.87], "O57": [9.55, 10.2, 0.39], "O58": [0.28, 7.05, 3.86], "O59": [8.51, 6.8, -0.02], "O60": [8.97, 4.82, 8.13], "O61": [2.76, 0.8, 4.42], "O62": [4.92, 6.66, 5.15], "O63": [4.0, 4.26, 5.93], "O64": [10.4, 7.92, 9.88], "O65": [4.52, 8.95, 9.31], "O66": [2.79, 6.28, 10.58], "O67": [2.41, 8.95, 11.32], "O68": [0.91, 8.43, 1.08], "O69": [9.02, 3.35, 5.86], "O70": [3.8, 10.9, 1.83], "O71": [0.2, 5.91, 9.16], "O72": [5.77, 7.29, 7.58], "O73": [6.1, 0.27, 3.76], "O74": [1.98, 8.13, 9.0], "O75": [10.45, 9.96, 3.64], "O76": [1.57, 5.7, 2.08], "O77": [9.32, 1.36, 10.7], "O78": [4.89, 0.57, -0.14], "O79": [2.42, 5.34, 7.86], "O80": [9.3, 6.49, 4.73], "O81": [10.82, 4.25, 3.93], "O82": [3.54, 2.85, -0.38], "O83": [6.97, 9.04, -0.13], "O84": [8.25, 8.99, 5.14], "O85": [5.72, 2.57, 1.97], "O86": [-0.79, 8.85, 7.06], "O87": [5.74, 5.06, 0.31], "O88": [2.63, 7.98, 3.17], "O89": [1.11, 3.29, 0.37], "Si90": [7.08, 0.92, 4.85], "Si91": [2.23, 2.15, 0.32], "Si92": [10.29, 5.73, 3.76], "Si93": [9.19, 3.06, 0.0], "Si94": [7.47, 3.69, 5.36], "Si95": [4.91, 7.8, 6.26], "Si96": [8.21, -0.95, 0.35], "Si97": [8.7, 6.79, 1.59], "Si98": [3.6, 4.21, 7.48], "Si99": [6.42, 3.61, 10.97], "Si100": [4.05, 5.35, 4.75], "Si101": [7.13, 9.71, 6.02], "Si102": [10.17, 1.27, 9.29], "Si103": [1.81, 6.64, 3.36], "Si104": [4.61, 1.87, -1.09], "Si105": [2.7, 0.56, 2.85], "Si106": [0.77, 5.55, 7.69], "Si107": [9.69, 3.58, 7.34], "Cl108": [0.48, 1.97, 9.48]}}, "gap_in_hse06_ev": 6.01, "gap_in_r2scan_ev": 4.84, "levels": [{"charges": "+1/0", "above_valence_edge_in_hse06_ev": 4.88, "below_conduction_edge_in_hse06_ev": 1.13, "above_valence_edge_in_r2scan_ev": 4.01, "notes_on_hse06": ["Here the spin changes on the atoms beside the Cl, and hardly on the Cl itself."]}, {"charges": "0/−1", "above_valence_edge_in_hse06_ev": 3.64, "below_conduction_edge_in_hse06_ev": 2.37, "above_valence_edge_in_r2scan_ev": 2.88, "notes_on_hse06": ["Here a carrier lies mainly on the film's atoms beyond the defect's first neighbours at charge −1, in a trap that the film has anyway or that the defect made."]}, {"charges": "+1/−1", "above_valence_edge_in_hse06_ev": 4.26, "below_conduction_edge_in_hse06_ev": 1.75, "above_valence_edge_in_r2scan_ev": 3.45, "notes_on_hse06": ["Here a carrier lies mainly on the film's atoms beyond the defect's first neighbours at charge −1, in a trap that the film has anyway or that the defect made."]}], "vertical_levels": [{"from_charge": "0", "to_charge": "+1", "above_valence_edge_in_hse06_ev": 3.43, "below_conduction_edge_in_hse06_ev": 2.58}], "states_in_hse06": [{"charge": "+1", "unpaired_electrons": 0, "lowest_of_the_charges_tried_at_fermi_levels": "below 4.26 eV", "formation_energy_in_hse06_ev": 0.11, "formation_energy_in_r2scan_ev": 0.86, "correction_included_in_hse06_ev": 0.31, "bonds_of_the_added_Cl": "Si at 2.13, Hf at 2.50 Å", "unpaired_electrons_tried_in_either_method": [0], "starts": {"HSE06": 1, "r²SCAN": 11}, "largest_force_ev_per_angstrom": 0.034, "relaxed_positions_of_atoms_that_moved_over_0.15_angstrom": {"Hf1": [2.11, 1.17, 8.48], "O28": [2.57, 1.67, 1.7], "O29": [9.31, 2.2, 8.02], "O34": [1.08, 0.97, 6.85], "O35": [7.63, 3.57, 0.44], "O37": [10.3, -0.16, 9.01], "O42": [4.02, 0.62, 9.28], "O48": [11.16, 4.09, 6.98], "O50": [1.99, 1.02, -0.9], "O52": [5.84, 2.29, 10.35], "O54": [2.18, -0.87, 8.49], "O67": [2.33, 9.09, 11.31], "O77": [9.09, 1.46, 10.66], "O86": [-0.69, 8.93, 7.12], "Si102": [9.89, 1.35, 9.25], "Cl108": [0.44, 2.7, 9.52]}}, {"charge": "0", "unpaired_electrons": 1, "carriers": "on or beside the defect", "formation_energy_in_hse06_ev": 4.99, "formation_energy_in_r2scan_ev": 4.87, "bonds_of_the_added_Cl": "Si at 2.06, Hf at 2.89 Å", "atoms_with_most_spin": [{"atom": "Hf1", "spin": 0.64, "from_the_added_atom_angstrom": 2.9, "bonds": "O at 1.95, O at 1.98, O at 2.07, O at 2.15, Cl at 2.89 Å"}], "other_minima": [{"uncorrected_energy_over_this_in_hse06_ev": 0.1, "unpaired_electrons": 1}], "unpaired_electrons_tried_in_either_method": [1], "starts": {"HSE06": 2, "r²SCAN": 16}, "largest_force_ev_per_angstrom": 0.029, "relaxed_positions_of_atoms_that_moved_over_0.15_angstrom": {"Hf1": [2.5, 0.95, 7.77], "O28": [2.76, 1.82, 1.99], "O33": [3.35, 2.74, 7.78], "O50": [2.03, 0.71, -0.3], "O89": [1.13, 3.22, 0.6], "Cl108": [0.68, 2.3, 9.57]}}, {"charge": "−1", "unpaired_electrons": 0, "carriers": "some trapped elsewhere in the film", "lowest_of_the_charges_tried_at_fermi_levels": "above 4.26 eV", "formation_energy_in_hse06_ev": 8.63, "formation_energy_in_r2scan_ev": 7.75, "correction_included_in_hse06_ev": 0.03, "bonds_of_the_added_Cl": "Hf at 2.51, Hf at 2.54 Å", "shortest_new_or_shortened_unbridged_contacts_between_the_films_cations": ["Si93–Si102 at 2.37 Å"], "trapped_pairs": [{"what": "a pair of electrons", "mainly_on": [{"atom": "Si93", "share": 0.21, "from_the_added_atom_angstrom": 3.7, "bonds": "O at 1.61, O at 1.65, O at 1.66, Si at 2.37 Å"}, {"atom": "O77", "share": 0.19, "from_the_added_atom_angstrom": 4.7, "bonds": "Si at 1.59, Hf at 2.05 Å"}, {"atom": "Si102", "share": 0.19, "from_the_added_atom_angstrom": 3.2, "bonds": "O at 1.59, O at 1.60, O at 1.66, Si at 2.37 Å"}, {"atom": "O41", "share": 0.11, "from_the_added_atom_angstrom": 3.0, "bonds": "Si at 1.65, Hf at 2.15, Hf at 2.23 Å"}]}], "other_minima": [{"uncorrected_energy_over_this_in_hse06_ev": 1.74, "unpaired_electrons": 0}], "unpaired_electrons_tried_in_either_method": [0, 2], "starts": {"HSE06": 3, "r²SCAN": 34}, "largest_force_ev_per_angstrom": 0.017, "relaxed_positions_of_atoms_that_moved_over_0.15_angstrom": {"Hf1": [1.8, 1.29, 8.55], "Hf3": [10.11, 7.91, 5.16], "Hf4": [1.05, 5.35, -0.05], "Hf5": [9.26, 5.66, 10.07], "Hf6": [3.12, 10.29, 9.81], "Hf7": [6.25, 4.48, 2.47], "Hf8": [3.56, 6.85, 9.16], "Hf9": [10.75, 9.54, 2.03], "Hf11": [1.57, 8.9, 7.07], "Hf12": [10.04, 2.03, 3.09], "Hf13": [9.59, 10.04, 8.42], "Hf14": [6.63, 5.44, 8.26], "Hf15": [0.74, 7.93, 10.62], "Hf17": [1.21, -0.04, 5.17], "Hf18": [6.61, 8.49, 9.27], "O19": [9.33, 5.38, 2.28], "O20": [7.61, -0.3, 5.89], "O21": [2.09, 9.77, 5.47], "O22": [1.56, 10.55, 2.4], "O23": [5.44, 6.66, 10.08], "O24": [9.38, 8.01, 2.37], "O25": [10.96, 6.74, -0.48], "O29": [9.75, 2.76, 8.38], "O30": [4.61, 4.84, 3.36], "O31": [7.33, 4.11, 4.04], "O32": [6.54, 4.43, 6.59], "O33": [2.92, 2.8, 7.71], "O35": [7.98, 3.37, 0.22], "O36": [2.39, 5.71, 4.32], "O37": [11.01, 0.54, 9.13], "O38": [8.13, 9.72, 9.99], "O39": [8.45, 1.36, 3.91], "O40": [7.34, 4.45, 9.93], "O41": [10.04, 3.99, 11.18], "O42": [3.85, 0.92, 9.33], "O43": [7.01, 6.57, 2.18], "O45": [6.51, 2.05, 5.48], "O46": [9.99, 2.21, 1.15], "O47": [4.46, 5.01, 8.4], "O48": [11.03, 4.43, 6.81], "O49": [0.53, 7.13, 6.52], "O50": [2.04, 1.11, -0.72], "O51": [7.88, 6.95, 9.24], "O53": [11.05, 0.44, 3.5], "O54": [2.15, -0.72, 8.65], "O55": [7.45, 0.27, 0.9], "O56": [3.48, 7.85, 7.07], "O57": [9.42, 10.13, 0.71], "O58": [0.13, 6.64, 3.71], "O59": [8.38, 6.74, 0.13], "O60": [8.74, 5.05, 7.99], "O61": [2.74, 1.02, 4.39], "O63": [3.82, 4.39, 5.91], "O64": [10.69, 9.01, 9.7], "O66": [2.27, 6.2, 10.64], "O67": [2.41, 9.15, 11.28], "O68": [0.79, 8.71, 0.99], "O69": [8.8, 3.25, 6.01], "O71": [-0.16, 6.35, 8.96], "O72": [5.9, 7.23, 7.54], "O73": [6.23, 0.11, 3.63], "O75": [10.94, 9.35, 4.05], "O76": [1.66, 5.87, 1.72], "O77": [8.59, 0.46, 8.93], "O79": [2.17, 5.51, 7.77], "O80": [9.4, 6.01, 4.92], "O81": [10.66, 3.78, 3.79], "O82": [3.65, 3.03, -0.2], "O84": [8.25, 8.5, 5.25], "O85": [5.86, 2.62, 1.96], "O86": [-0.6, 9.35, 6.97], "O87": [5.95, 5.03, 0.37], "O88": [2.38, 7.99, 3.09], "O89": [1.19, 3.44, 0.57], "Si90": [7.18, 0.76, 4.73], "Si91": [2.27, 2.3, 0.35], "Si92": [10.16, 5.3, 3.7], "Si93": [9.54, 2.99, -0.19], "Si94": [7.26, 3.48, 5.52], "Si97": [8.61, 6.74, 1.75], "Si98": [3.32, 4.29, 7.43], "Si99": [6.66, 3.56, 11.09], "Si100": [3.91, 5.41, 4.68], "Si101": [7.24, 9.49, 5.99], "Si102": [9.69, 1.51, 9.39], "Si103": [1.67, 6.56, 3.16], "Si104": [4.63, 2.06, -1.06], "Si106": [0.55, 5.88, 7.58], "Si107": [9.57, 3.87, 7.25], "Cl108": [1.11, 3.52, 9.56]}}]}